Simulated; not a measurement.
{"formula": "HfAl2", "space_group": "P6_3/mmc", "property": "relaxed structure and ground state", "method": {"name": "rVV10", "program": "VASP 6.6.1", "in_general": "The crystal is relaxed with density functional theory in VASP, a plane-wave PAW code, using rVV10, a nonlocal van der Waals functional, with spin. DFT starts from a learned potential's guess (PET-MAD or PET-OMat) where that lies near the starting structure, and from the starting structure too where the guess goes far. A few collinear magnetic orders are tried wherever a moment survives, and the relaxation keeps the starting symmetry unless such an order lowers it. All this is at 0 K, for perfectly ordered crystals, without zero-point energy, spin–orbit coupling or a Hubbard U. VASP gives the energies, forces and stresses, and our own optimiser moves the atoms and the cell, with the stress corrected for the finite cutoff."}, "structure": {"cell": {"a": 5.252, "c": 8.703}, "sites": [["Hf", "4f", "1/3", "2/3", 0.0643], ["Al", "2a", 0, 0, 0], ["Al", "6h", 0.8293, 0.6586, 0.25]], "relaxed_in": "rVV10", "starting_structure": "a calculated one from the Materials Project", "before_relaxation": {"space_group": "P6_3/mmc", "cell": {"a": 5.221, "c": 8.656}, "sites": [["Hf", "4f", "1/3", "2/3", 0.0648], ["Al", "2a", 0, 0, 0], ["Al", "6h", 0.8293, 0.6586, 0.25]]}}, "values": {"volume_Å3_per_atom": 17.33, "density_g_per_cm3": 7.43, "formation_energy_eV_per_atom": -0.446, "band_gap_eV": 0.0, "magnetic_order": "none"}, "notes_on_the_results": {"notes": ["Relaxed HfAl₂: space group P6_3/mmc, 12 atoms in the primitive cell, 17.33 Å³ per atom, 7.43 g/cm³", "Neighbours: Hf has 12 Al (9 at 3.08 and 3 at 3.11 Å) and 4 Hf at 3.23 Å. Al1 has 6 Al at 2.67 Å and 6 Hf at 3.08 Å [icosahedron]. Al2 has 6 Al (2 at 2.56, 2 at 2.67 and 2 at 2.69 Å) and 6 Hf (4 at 3.08 and 2 at 3.11 Å) [icosahedron].", "Formation energy: −0.446 eV per atom, from hcp Hf (space group P6_3/mmc) and fcc Al (space group Fm-3m).", "Magnetism: no moments. No lower state came from starting with parallel spins.", "Band gap (rVV10): none, so it is a metal. The density of states at the Fermi level, averaged over about 0.1 eV, is 0.30 per eV per atom."]}, "run_times": {"this_calculation": ["VASP, rVV10 single point, 4 runs (12 atoms): from 36 s (144 k-points, light settings) to 75 s (144 k-points, spin-polarised, light settings) on 16 vCPUs (AMD EPYC), summing to 4.0 min.", "The learned potential PET-OMat, finite-difference Hessian to precondition DFT's relaxation, 2 runs (12 atoms): 8 to 11 s each on 4 vCPUs.", "VASP, rVV10 relaxation, 2 runs (12 atoms): 2.3 min (320 k-points, 3 steps) and 3.2 min (144 k-points, 4 steps) on 16 vCPUs (AMD EPYC).", "VASP, rVV10 single point with band energies (12 atoms, 320 k-points, bands at 64 k-points): 2.0 min on 16 vCPUs (AMD EPYC).", "Together these used 3.1 vCPU-hours."]}}